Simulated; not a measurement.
{"formula": "MgZrZn17", "space_group": "R3m", "property": "electric field gradients and quadrupole couplings", "method": {"name": "r²SCAN", "program": "dft", "known_error": "In our tests on 74 crystals, 83 quadrupole couplings of various elements lay typically 10% from the measured ones, and within 25% four times in five, though small ones can be far off."}, "notes": ["The gradients are for atoms at rest. Vzz is the tensor's principal value of largest size. A coupling is the size of eQVzz/h, for the isotope's tabulated quadrupole moment Q (Stone, IAEA, INDC(NDS)-0833, 2021). A site's number counts its element's sites in the structure's order."], "caution": "Some of these results are doubtful; see the notes after them.", "structure": {"cell": {"a": 8.706, "c": 12.996}, "sites": [["Mg", "3a", 0, 0, 0.0074], ["Zr", "3a", 0, 0, 0.2984], ["Zn", "3a", 0, 0, 0.5309], ["Zn", "3a", 0, 0, 0.7329], ["Zn", "9b", 0.1659, 0.8341, 0.1203], ["Zn", "9b", 0.1661, 0.8339, 0.4616], ["Zn", "9b", 0.173, 0.827, 0.8116], ["Zn", "18c", 0.0041, 0.3092, 0.6311]], "relaxed_in": "r²SCAN", "starting_structure": "a calculated one from the Alexandria database"}, "values": {"sites": {"Mg": {"Vzz_1e21_V_per_m2": 1.05, "asymmetry": 0.0, "isotope": "25Mg", "quadrupole_coupling_size_MHz": 5.04, "highest_NQR_line_MHz": 1.51}, "Zr": {"Vzz_1e21_V_per_m2": 1.65, "asymmetry": 0.0, "isotope": "91Zr", "quadrupole_coupling_size_MHz": 7.01, "highest_NQR_line_MHz": 2.1}, "Zn1": {"Vzz_1e21_V_per_m2": -3.19, "asymmetry": 0.0, "Vzz_axis": "along c (towards a neighbouring Zn)", "isotope": "67Zn", "quadrupole_coupling_size_MHz": 9.41, "highest_NQR_line_MHz": 2.82}, "Zn2": {"Vzz_1e21_V_per_m2": 0.11, "asymmetry": 0.0, "Vzz_axis": "along c (towards a neighbouring Zn)", "isotope": "67Zn", "quadrupole_coupling_size_MHz": 0.338, "highest_NQR_line_MHz": 0.101}, "Zn3": {"Vzz_1e21_V_per_m2": 2.62, "asymmetry": 0.01, "Vzz_axis": "at 86° to its shortest bond (to Zn)", "isotope": "67Zn", "quadrupole_coupling_size_MHz": 7.74, "highest_NQR_line_MHz": 2.32}, "Zn4": {"Vzz_1e21_V_per_m2": 0.44, "asymmetry": 0.87, "Vzz_axis": "at right angles to c", "isotope": "67Zn", "quadrupole_coupling_size_MHz": 1.29, "highest_NQR_line_MHz": 0.349}, "Zn5": {"Vzz_1e21_V_per_m2": 2.53, "asymmetry": 0.51, "Vzz_axis": "at 65° to its shortest bond (to Zn)", "isotope": "67Zn", "quadrupole_coupling_size_MHz": 7.46, "highest_NQR_line_MHz": 2.14}, "Zn6": {"Vzz_1e21_V_per_m2": 3.56, "asymmetry": 0.69, "Vzz_axis": "at right angles to c", "isotope": "67Zn", "quadrupole_coupling_size_MHz": 10.5, "highest_NQR_line_MHz": 2.92}}}, "ground_state": {"method": "r²SCAN", "program": "dft", "energy_above_hull_meV_per_atom": 19, "magnetic_order": "none"}, "notes_on_the_results": {"notes": ["At Zn2, a coarser mesh of k-points changes the gradient by 23%.", "At Zn4, a coarser mesh of k-points changes the gradient by 17%.", "At Mg and Zr, a coarser mesh of k-points may change the gradient by up to a quarter, or by 0.04 × 10²¹ V/m² where it is small.", "Where the asymmetry is near 1, Vzz's sign and axis say little."]}, "run_times": {"this_property": ["r²SCAN single point with electric field gradients, 2 runs (19 atoms): 28 s (400 k-points) and 38 s (704 k-points) on 16 vCPUs (AMD EPYC)."]}}